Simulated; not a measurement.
{"formula": "Zr(AsO4)F", "space_group": "C2/m", "property": "surface energy and band edges", "of": {"face": "(0 0 1)", "termination": "O, with As at 1.55 Å beneath it as cut"}, "method": {"name": "r²SCAN on a slab, with HSE06 for the band edges that are marked so", "program": "dft", "known_error": "In our tests on ten faces, ionisation energies were on average 0.4 eV off in HSE06 and 0.8 in r²SCAN, and up to 1.1 and 1.7 too low (MgO), and seven faces' affinities 0.3 and 0.4 eV off on average, and up to 0.9 and 1.2; the surface energy is untested."}, "notes": ["The band edges are the crystal's own, and leave out the face's states in the gap.", "The cut isn't flat, but goes round some atoms.", "The cut breaks 6.8 Zr–O (2.13 Å) bonds per nm², for the two new faces together.", "The slab is bare and stoichiometric. A learned potential (PET-OMat) chose its cut and starting positions, from which r²SCAN relaxed it, with its middle held. A reconstruction may have been missed.", "The remaining notes are on the crystal's structure and ground state.", "The gap in r²SCAN is typically 20 to 30% too narrow, by our tests."], "values": {"surface_energy_J_per_m2": 0.81, "ionisation_energy_eV": 10.37, "electron_affinity_eV": 5.18, "ionisation_energy_hse06_eV": 11.36, "electron_affinity_hse06_eV": 4.86, "gap_at_face_eV": 4.02, "filled_surface_states_above_valence_top_eV": 1.18, "tensile_surface_stress_averaged_over_directions_N_per_m": 2.5, "outer_atoms_move_out_from_slab_middle_A": {"O": 0.07}}, "structure": {"cell": {"a": 8.833, "b": 6.705, "c": 6.443, "beta": 107.53}, "sites": [["Zr", "4i", 0.2155, 0, 0.1188], ["As", "4i", 0.3501, 0, 0.7072], ["O", "4i", 0.231, 0, 0.4547], ["O", "4i", 0.4574, 0, 0.2646], ["O", "8j", 0.1956, 0.3145, 0.1406], ["F", "4i", 0.0247, 0, 0.8334]], "relaxed_in": "r²SCAN", "starting_structure": "a calculated one from the Alexandria database", "slab": {"atoms": 42, "thickness_A": 18.4, "surface_cell": {"a": 5.54, "b": 5.54, "gamma": 105.6}}}, "ground_state": {"method": "r²SCAN", "program": "dft", "energy_above_hull_meV_per_atom": 0, "magnetic_order": "none"}, "run_times": {"this_property": ["The learned potential PET-OMat, first guess at the structure, which DFT may not use (14 atoms): 10 s on 4 vCPUs (AMD EPYC).", "The learned potential PET-OMat, screening and relaxations of candidate slabs, 3 runs (at most 128 atoms): from 81 s (1 face) to 11 min (13 faces) on 16 vCPUs (AMD EPYC), summing to 14 min.", "r²SCAN relaxation in a fixed cell, 6 runs (cell with vacuum): from 13 s (42 atoms, 9 k-points, 5 steps) to 44 s (84 atoms, 6 k-points, 5 steps) on 16 vCPUs, summing to 2.5 min.", "r²SCAN single point, 6 runs (cell with vacuum): from 11 s (56 atoms, 4 k-points) to 25 s (42 atoms, 16 k-points) on 16 vCPUs, summing to 2.0 min.", "r²SCAN single point, 6 runs: from 6 s (14 atoms, 4×4×4 k-mesh) to 19 s (28 atoms, 16 k-points, cell with vacuum) on 4 vCPUs (AMD EPYC), summing to 65 s.", "r²SCAN single point with band energies, 3 runs (cell with vacuum): from 21 s (42 atoms, 16 k-points, bands at 24 k-points) to 54 s (84 atoms, 12 k-points, bands at 20 k-points) on 16 vCPUs, summing to 1.8 min.", "r²SCAN single point with band energies, 2 runs (14 atoms, bands at 1 k-point): 5 s (30 k-points) and 5 s (45 k-points) on 4 vCPUs (AMD EPYC).", "HSE06 single point with band energies (14 atoms, 30 k-points, bands at 6 k-points): 15 s on 16 vCPUs (Intel Xeon).", "HSE06 single point, 3 runs (cell with vacuum): from 33 s (28 atoms, 6 k-points) to 61 s (56 atoms, 4 k-points) on 16 vCPUs (Intel Xeon), summing to 2.2 min.", "Together these used 6.3 vCPU-hours.", "These runs were for 3 cuts of its faces together."]}}